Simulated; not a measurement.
{"formula": "SrCaIrZn", "space_group": "R3m", "property": "optical response and colour of a metal", "method": {"name": "r²SCAN+rVV10", "program": "dft", "known_error": "In our tests on 21 metals, its reflectance near 633 nm missed the measured one by 4 percentage points in the median, but by 19 to 28 in copper, TiN and AuAl₂, and in an earlier test by 38 in VN."}, "notes": ["The spectrum is that of independent particles, without local fields or spin–orbit coupling. The free electrons' damping isn't calculated, but taken as 0.1 eV. The transitions between bands are smeared by 0.1 eV, and their lifetimes, which would smooth peaks and dips, are left out.", "A reflectance is a flat surface's at normal incidence, and the colour is that of its mirror reflection in daylight. They and ε are means over polarisations. The film is free-standing and has that mean ε, and the sunlight is AM1.5G. The sphere is far smaller than the wavelength, and a value for a range is a mean over photon energy. The dip is the lowest clear local minimum from 390 to 750 nm, and its place is only rough.", "Local fields would change ε most for light polarised perpendicular to its layers.", "The lowest plasmon is taken as the first energy at which ε₁ rises through zero with an ε₂ under 2, or under 5 if that zero is sharp. The strongest peak of energy loss can lie far higher."], "values": {"unscreened_plasma_energy_of_free_electrons_eV": 3.98, "polarisation_of_plasmon_and_onset": "none, as they are those of the mean ε", "lowest_plasmon_eV": 6.77, "interband_onset_eV": null, "reflectance_percent": {"450 nm": 54, "550 nm": 46, "633 nm": 51, "650 nm": 52}, "permittivity_at_633_nm": {"ε1": -3.4, "ε2": 12}, "dip_in_reflectance": {"wavelength_nm": 600, "reflectance_percent": 46}, "interband_ε2": {"0.5 eV": 19, "0.75 eV": 25, "1 eV": 22, "1.25 eV": 18, "1.5 eV": 13, "2 eV": 11, "3 eV": 5.5, "5 eV": 2.3}, "plasmonic_quality_−ε1/ε2_at_633_nm": 0.3, "colour_CIELAB": {"L*": 74, "a*": 4, "b*": -7, "C*": 8}, "sunlight_absorbed_by_an_opaque_piece_percent": 45, "daylight_through_a_10_nm_film_percent": 35, "width_of_hyperbolic_range_eV": 0.0, "absorption_of_a_small_sphere_in_water_um2_per_um3": {"400 to 700 nm": 26, "700 to 1350 nm": 9.9}, "mean_interband_ε2_from_800_to_2500_nm": 20}, "structure": {"cell": {"a": 4.29, "c": 22.424}, "sites": [["Sr", "3a", 0, 0, 0], ["Ca", "3a", 0, 0, 0.1683], ["Ir", "3a", 0, 0, 0.7564], ["Zn", "3a", 0, 0, 0.4236]], "relaxed_in": "r²SCAN+rVV10", "starting_structure": "a calculated one from the Alexandria database"}, "ground_state": {"method": "r²SCAN+rVV10", "program": "dft", "energy_above_hull_meV_per_atom": 56, "magnetic_order": "none"}, "notes_on_the_results": {"notes": ["The mean ε₁ first rises through zero at 1.66 eV, but with an ε₂ of 13 that is too damped to count as a plasmon. The lowest zero that is sharp, or has little loss, is the plasmon at 6.77 eV. By axis, the lowest plasmons are: 6.98 eV (a zero at 1.61 eV is too damped) across c and none under 8 eV (a zero at 2.20 eV is too damped) along c.", "Up to 8 eV, the mean ε₂ of the transitions between bands has local peaks of 26 at 0.8 eV and 5.6 at 4.0 eV. It is already over 1 at 0.3 eV, the lowest energy that is looked at, so no onset is given. A clear window, in which it stays under 1 just above the plasmon, is looked for only where the plasmon lies under 5 eV.", "At 633 nm, by axis, ε is −4.2 + 14i across c and −1.9 + 6.3i along c. Depending on the polarisation, it reflects 55% across c and 42% along c, a contrast of 13 points.", "Between 0.5 and 5 eV, a small sphere of it in water absorbs with its most prominent peak at 4.64 eV, where its cross-section for each volume is 130 μm² per μm³ and ε is −2.6 + 2.9i for the polarisation that absorbs most. The sphere's plasmon needs ε₁ near −3.5 and a small ε₂.", "From 4.76 eV to 6.59 eV, ε₁ is negative for one polarisation and positive for another, and that is the widest of several such stretches. But to count as hyperbolic it has to be larger in size than ε₂ in both, and no such range is 0.05 eV wide. Within that stretch it comes nearest at 5.25 eV, where ε is −1.3 + 2.1i across c and 1.4 + 2.2i along c."]}, "run_times": {"this_property": ["r²SCAN+rVV10 single point with independent-particle optics (4 atoms, 500 k-points, 73 bands, k·p interpolation between the k-points): 51 s on 4 vCPUs (AMD EPYC)."]}}